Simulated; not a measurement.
{"formula": "VCoNi14", "space_group": "Amm2", "property": "Bader charges", "method": {"name": "r²SCAN, with Bader's analysis of the density", "program": "our DFT code", "known_error": "In our tests on over 100 crystals, our DFT code's and VASP's mean charges of an element differed by 0.01 e in the median, and by about 0.3 e at most, in perchlorates, where our DFT code's match a calculation with all the electrons."}, "notes": ["Sites are numbered by element in the order of the structure's list, and are given only where an element's atoms differ by 0.05 e or more.", "A Bader charge is not an oxidation state: in a salt it's usually smaller, and in an alloy it also counts how the atoms share the space.", "Our own script averages the atoms' charges, and gives any maximum of the density on a bond between two like atoms of a non-metal or metalloid to those atoms.", "Electrons between the atoms, as in an electride, count as an atom's unless the density has a maximum there.", "The remaining notes are on the crystal's structure and ground state.", "r²SCAN puts the magnetic metals Cr, Fe and Co too low in energy beside many of their compounds, so one that has been made can seem unstable, most of all where that element is among its competing phases.", "r²SCAN can give a metal moments that are too large, or that the real one lacks, and can choose the wrong order."], "structure": {"cell": {"a": 8.087, "b": 4.925, "c": 8.562}, "sites": [["V", "2a", 0, 0, 0], ["Co", "2a", 0, 0, 0.5009], ["Ni", "2b", 0.5, 0, 0.1692], ["Ni", "2b", 0.5, 0, 0.669], ["Ni", "4c", 0.2485, 0, 0.3365], ["Ni", "4c", 0.2498, 0, 0.8358], ["Ni", "4d", 0, 0.249, 0.7503], ["Ni", "4e", 0.5, 0.2496, 0.9189], ["Ni", "8f", 0.2493, 0.249, 0.5856]], "relaxed_in": "r²SCAN", "starting_structure": "a calculated one from the Alexandria database"}, "values": {"mean_charges_e": {"V": 1.11, "Co": -0.02, "Ni": -0.08}, "charges_of_unlike_sites_e": {"Ni1": -0.02, "Ni2": -0.03, "Ni3": 0.04, "Ni4": -0.09, "Ni5": -0.23, "Ni6": -0.02, "Ni7": -0.11}, "mean_basin_volumes_Å3": {"V": 9.0, "Co": 10.8, "Ni": 10.8}}, "ground_state": {"method": "r²SCAN", "program": "our DFT code", "energy_above_hull_meV_per_atom": 55, "magnetic_order": "ferrimagnetic"}, "run_times": {"this_property": ["Our DFT code, r²SCAN single point with Bader charges (16 atoms, 1,296 k-points, spin-polarised): 10 min on 16 vCPUs (Intel Xeon)."]}}